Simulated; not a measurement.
{"formula": "La2Pd3GaSn4", "space_group": "P-4m2", "property": "plasma frequency and Fermi velocity", "method": {"name": "r²SCAN", "program": "The DFT code and BoltzTraP2 26.3.1", "known_error": "In our tests on 28 metals, its plasma frequencies missed the measured ones by 13% in the median and were mostly too high, most of all in the magnets Fe and FeSn, at 1.7 and 2.6 times the measured."}, "notes": ["BoltzTraP2 interpolated the bands from 234 irreducible k-points. The sums over the Fermi surface are at 300 K, without spin–orbit coupling. The plasma frequency is Drude's, unscreened. All electrons are taken to have one mean free path λ, which isn't calculated. Correlations that make electrons heavier are left out."], "structure": {"cell": {"a": 4.542, "c": 11.123}, "sites": [["La", "2g", 0, 0.5, 0.2481], ["Pd", "1a", 0, 0, 0], ["Pd", "2g", 0, 0.5, 0.6299], ["Ga", "1b", 0.5, 0.5, 0], ["Sn", "1c", 0.5, 0.5, 0.5], ["Sn", "1d", 0, 0, 0.5], ["Sn", "2g", 0, 0.5, 0.8639]], "relaxed_in": "r²SCAN", "starting_structure": "a calculated one from the Alexandria database"}, "values": {"plasma_frequency_eV": 4.28, "rms_fermi_velocity_1e5_m_per_s": 6.63, "resistivity_times_mean_free_path_1e-16_ohm_m2": 18.5, "lowest_plasma_frequency_eV": 2.6, "highest_plasma_frequency_eV": 4.91, "resistivity_times_mean_free_path_along_best_axis_1e-16_ohm_m2": 14.3, "resistivity_times_mean_free_path_along_worst_axis_1e-16_ohm_m2": 44.7}, "ground_state": {"method": "r²SCAN", "program": "dft", "energy_above_hull_meV_per_atom": 26, "magnetic_order": "none"}, "notes_on_the_results": {"notes": ["The plasma frequency is 4.91 eV in the ab plane and 2.60 along c, with a root mean square of 4.28. On their own k-mesh, these sums have 0.37 states per eV and atom at the Fermi level.", "The resistivity times λ is 14.3 × 10⁻¹⁶ Ω m² in the ab plane and 44.7 along c, with a harmonic mean of 18.5."]}, "run_times": {"this_property": ["r²SCAN single point with band energies (10 atoms, 196 k-points, bands at 42 k-points): 30 s on 4 vCPUs (AMD EPYC).", "r²SCAN single point with band energies, 4 runs (10 atoms, 196 k-points): from 13 s (bands at 105 k-points) to 47 s (bands at 320 k-points) on 16 vCPUs (AMD EPYC), summing to 1.9 min.", "BoltzTraP2, band interpolation and Boltzmann transport, 3 runs (10 atoms, 5 bands): from 3 s (42 irreducible k-points) to 5 s (234 irreducible k-points) on 4 vCPUs (AMD EPYC), summing to 11 s.", "Together these used 34 vCPU-minutes."]}}